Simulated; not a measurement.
{"formula": "BiSbS3", "space_group": "C2/m", "property": "dielectric response", "method": {"name": "r²SCAN perturbation theory for the field, and r²SCAN+rVV10 finite displacements for the vibrations, at 0 K", "program": "dft", "known_error": "In our tests of r²SCAN on salts of Pb or Bi, without spin–orbit coupling, the static permittivity was typically 17% from the measured one and up to 68% (12 crystals), and the electronic permittivity was typically 26% too low where it was over 10 (6 crystals)."}, "notes": ["The indices and the reflectance, at normal incidence, hold well below the gap and above the vibrations, and the polarisability is by Clausius and Mossotti's relation. A single permittivity is a mean over directions, and the single index and the reflectance follow from the mean electronic permittivity. The principal indices are listed lowest first, and the birefringence is their spread.", "Tensors have x along a and y in the plane of a and b, and a Born tensor is that of the atom at its site's listed position, with a row for each direction of the field. An element's sites are numbered in the structure's order.", "The listed frequencies are harmonic, at Γ and transverse, with each degenerate set given once. Stability away from Γ wasn't calculated.", "The remaining notes are on the crystal's structure and ground state.", "Without spin–orbit coupling, a narrow gap in r²SCAN+rVV10 of a compound of Sb, Te, Hg or Tl can be too wide as well as too narrow."], "caution": "Some of these results are doubtful; see the notes after them.", "values": {"static_permittivity": 42.0, "electronic_permittivity": 12.0, "ionic_permittivity": 30.0, "refractive_index": 3.46, "principal_refractive_indices": [3.153, 3.55, 3.658], "birefringence": 0.504, "reflectance_below_the_gap": 0.304, "electronic_polarisability_Å3_per_formula_unit": 23.9, "static_permittivity_tensor": [[20.9, 0, 2.3], [0, 40.8, 0], [2.3, 0, 64.2]], "electronic_permittivity_tensor": [[11.5, 0, 1.7], [0, 12.6, 0], [1.7, 0, 11.8]], "born_charges_e": [{"site": "Bi", "mean": 4.97, "tensor": [[3.85, 0, 0.08], [0, 4.66, 0], [0, 0, 6.39]]}, {"site": "Sb", "mean": 3.89, "tensor": [[3.96, 0, 1.01], [0, 5.63, 0], [1.08, 0, 2.08]]}, {"site": "S1", "mean": -2.46, "tensor": [[-2.42, 0, 0.33], [0, -4.46, 0], [-0.11, 0, -0.51]]}, {"site": "S2", "mean": -3.26, "tensor": [[-2.34, 0, 0.09], [0, -4.36, 0], [-0.12, 0, -3.07]]}, {"site": "S3", "mean": -3.13, "tensor": [[-3.05, 0, -1.5], [0, -1.47, 0], [-0.86, 0, -4.88]]}], "infrared_active_frequencies_cm-1": [38, 39, 91, 119, 150, 157, 191, 206, 222, 223, 298, 310], "permittivity_that_each_adds": [2.23, 11.6, 3.07, 0.31, 3.93, 2.2, 2.97, 0.14, 0.26, 2.8, 0.3, 0.14], "other_optical_frequencies_cm-1": [28, 42, 54, 64, 102, 116, 147, 165, 194, 201, 223, 233, 244, 303, 314], "highest_polar_longitudinal_frequency_cm-1": 324}, "structure": {"cell": {"a": 17.034, "b": 3.859, "c": 7.879, "beta": 99.75}, "sites": [["Bi", "4i", 0.2234, 0, 0.2393], ["Sb", "4i", 0.4461, 0, 0.3], ["S", "4i", 0.0275, 0, 0.2209], ["S", "4i", 0.1825, 0, 0.5975], ["S", "4i", 0.3396, 0, 0.0383]], "relaxed_in": "r²SCAN+rVV10", "starting_structure": "a calculated one from the Alexandria database"}, "ground_state": {"method": "r²SCAN+rVV10", "program": "dft", "energy_above_hull_meV_per_atom": 89, "magnetic_order": "none"}, "notes_on_the_results": {"notes": ["Light that passes straight through the layers has indices of 3.312 and 3.550, which differ by 0.238. The least direct gap is only 1.20 eV in r²SCAN+rVV10, whose gaps are usually too narrow, and spin–orbit coupling is left out, so the electronic permittivity and the figures that follow from it may be far off.", "For a field straight across the layers the static permittivity is 22.9. Of the 30.0 that the ions add to the mean permittivity, 11.6 comes from the vibration at 39 cm⁻¹ (kinetic energy 43% Bi, 32% Sb and 25% S), 3.93 from that at 150 cm⁻¹ (82% S and 16% Bi) and 3.07 from that at 91 cm⁻¹ (64% S and 27% Sb). The lowest vibration that adds 0.1 or more is at 38 cm⁻¹ (58% Sb and 33% Bi), and adds 2.23. The polar vibrations' mean frequency, weighted by what each adds and taken over inverse squares, is 54 cm⁻¹.", "The lowest optical vibration's kinetic energy is 82% Sb and 12% S, and the highest one's 89% S and 10% Sb.", "The structure's symmetry forbids piezoelectricity.", "The remaining notes are on the crystal's structure and ground state.", "Another structure of this formula, one from the Materials Project in space group Pnma, lies 87 meV per atom below the crystal."]}, "run_times": {"this_property": ["r²SCAN+rVV10 finite-difference Γ-point phonons with their ground state, 2 runs (10 atoms): 1.9 min (96 k-points) and 7.2 min (392 k-points) on 16 vCPUs (Intel Xeon).", "r²SCAN DFPT permittivity and Born charges with their ground state (10 atoms, 96 k-points, further k-points of its own for the field's response): 42 s on 16 vCPUs (AMD EPYC).", "Together these used 2.6 vCPU-hours."]}}